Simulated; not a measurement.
{"formula": "BaAg2Sn2", "space_group": "I4/mmm", "property": "pair of antisites", "of": {"defect": "Ag and Sn on each other's sites", "charge": 0}, "method": {"name": "r²SCAN supercell, relaxed in a fixed cell", "program": "dft", "known_error": "It wasn't checked against measurement; in our tests larger cells changed it by up to 0.52 eV, and may change it by more where the two atoms aren't neighbours or leave their sites."}, "notes": ["Two nearby atoms of unlike elements, from among Ag, Ba and Sn, were exchanged in a supercell of 50 atoms that repeats every 10.8 Å, and all atoms were relaxed in the fixed cell.", "The values leave out spin–orbit coupling."], "caution": "The crystal's structure or ground state is in some doubt; see the notes after the results.", "values": {"energy_to_exchange_two_nearby_atoms_eV": 0.54}, "structure": {"cell": {"a": 4.85, "c": 11.504}, "sites": [["Ba", "2a", 0, 0, 0], ["Ag", "4d", 0, 0.5, 0.25], ["Sn", "4e", 0, 0, 0.3746]], "relaxed_in": "r²SCAN", "starting_structure": "a measured one from the Crystallography Open Database"}, "ground_state": {"method": "r²SCAN", "program": "dft", "energy_above_hull_meV_per_atom": 0, "magnetic_order": "none"}, "notes_on_the_results": {"notes": ["The cheapest pair that stays exchanged is Ag–Sn (2.82 Å), whose exchange takes 0.54 eV.", "The mean distance to the atoms that were nearest to each site goes from 2.82 to 2.89 Å with Sn on Ag's site (3 Sn and 1 Ag, which end at 2.76 to 2.96 Å) and from 2.83 to 2.82 Å with Ag on Sn's site (2 Sn and 3 Ag).", "A learned potential (PET-OMat) gave DFT its first guesses, and found no other low minimum by pushing the atoms around this pair, leaving aside any in which it goes back. Also relaxed: Ag–Ba (6.14 Å) from a pushed guess, 2.67 eV higher; Ag–Ba (6.14 Å) from its first guess, 2.69 eV higher. Ag–Ba (3.76 Å) doesn't count, since on relaxing one of the two atoms goes back to its own site. A further pair was relaxed only with that potential, which puts Ba–Sn (3.72 Å) higher, though it can misrank them.", "The remaining notes are on the crystal's structure and ground state.", "Learned potentials relaxed some other structures of this formula and put them higher, and DFT didn't calculate them, so one may still be lower."]}, "run_times": {"this_property": ["The learned potential PET-OMat, relaxations of a supercell with an antisite pair, 2 runs (50 atoms): 49 s (3 defect positions) and 63 s (1 defect position) on 16 vCPUs (AMD EPYC).", "r²SCAN relaxation in a fixed cell, 6 runs (50 atoms, 12 k-points): from 56 s (4 steps) to 2.8 min (20 steps) on 16 vCPUs (AMD EPYC), summing to 9.2 min.", "r²SCAN single point, 13 runs: from 27 s (5 atoms, 1,200 k-points) to 6.2 min (50 atoms, 120 k-points) on 16 vCPUs (AMD EPYC), summing to 31 min.", "r²SCAN single point (5 atoms, 120 k-points): 12 s on 4 vCPUs (AMD EPYC).", "Together these used 11 vCPU-hours.", "Its runs, timed or not, include those on the perfect crystal."]}}